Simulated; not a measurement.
{"formula": "Zr2NH2", "space_group": "P-3m1", "property": "electric field gradients and quadrupole couplings", "method": {"name": "r²SCAN", "program": "dft", "known_error": "In our tests on 74 crystals, 83 quadrupole couplings of various elements lay typically 10% from the measured ones, and within 25% four times in five, though small ones can be far off."}, "notes": ["The gradients are for atoms at rest. Vzz is the tensor's principal value of largest size. A coupling is the size of eQVzz/h, for the isotope's tabulated quadrupole moment Q (Stone, IAEA, INDC(NDS)-0833, 2021).", "Our tests had no ²H, and no ¹⁴N in a molecule. Where water or a CH₃, NH₃ or NH₄ group turns, a measured coupling is an average, and can be far smaller."], "caution": "Some of these results are doubtful; see the notes after them.", "values": {"sites": {"Zr": {"Vzz_1e21_V_per_m2": 0.72, "asymmetry": 0.0, "isotope": "91Zr", "quadrupole_coupling_size_MHz": 3.07, "highest_NQR_line_MHz": 0.922}, "N": {"Vzz_1e21_V_per_m2": -0.35, "asymmetry": 0.0, "Vzz_axis": "along c", "isotope": "14N", "quadrupole_coupling_size_MHz": 0.171, "highest_NQR_line_MHz": 0.128}, "H": {"Vzz_1e21_V_per_m2": 0.05, "asymmetry": 0.0, "isotope": "2H", "quadrupole_coupling_size_MHz": 0.0032, "highest_NQR_line_MHz": 0.0024}}}, "structure": {"cell": {"a": 3.284, "c": 5.483}, "sites": [["Zr", "2d", "1/3", "2/3", 0.2335], ["N", "1a", 0, 0, 0], ["H", "2d", "1/3", "2/3", 0.6138]], "relaxed_in": "r²SCAN", "starting_structure": "a calculated one, made by putting other elements into a structure from the Materials Project or the Crystallography Open Database and relaxing it with the learned potential PET-OMat"}, "ground_state": {"method": "r²SCAN", "program": "dft", "energy_above_hull_meV_per_atom": 0, "magnetic_order": "none"}, "notes_on_the_results": {"notes": ["By Löwdin's projections, N's p orbital along the axis of Vzz holds 1.41 electrons, and the two across it 1.40 each on average. These counts move charge from anions to cations, so they compare only between sites with like neighbours, and to about 0.03 electron. In our tests an imbalance of under 0.2 electron followed the gradient poorly.", "At Zr and H, a coarser mesh of k-points may change the gradient by up to a quarter, or by 0.04 × 10²¹ V/m² where it is small."]}, "run_times": {"this_property": ["r²SCAN single point with electric field gradients (5 atoms, 9,375 k-points): 6 s on 16 vCPUs (Intel Xeon).", "r²SCAN single point with electric field gradients (5 atoms, 4,356 k-points): 5 s on 4 vCPUs (AMD EPYC).", "r²SCAN single point (5 atoms, 2,025 k-points): 4 s on 4 vCPUs (AMD EPYC).", "Together these used 2.2 vCPU-minutes."]}}